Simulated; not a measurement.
{"material": "amorphous SiO₂/largely crystalline HfO₂ with an oxide layer of 75% Ti and 25% Bi", "family": "dipole layers between amorphous silica and largely crystalline hafnia", "design": {"dopant": "Ti", "codopant": "Bi", "share": 25}, "added_cations_1e14_per_cm2": {"Bi": 1.81, "Ti": 5.44}, "method": "Learned potentials made this structure. NEP89 quenched the two films, and PET-MAD relaxed them, and then, with every mass set to 25 u, melted the middle of the stack at 5000 K, held it at 3200 K for 4.5 ps, cooled it to 1400 K in 9 ps and then to 100 K, and relaxed it. r²SCAN at 500 eV (PAW, Γ point, dipole correction) then relaxed it for up to 12 steps, towards 0.12 eV/Å. Atoms tagged 0 stayed where the potentials put them, and those tagged 2 moved as one body. The undoped stacks' and crystalline oxides' values were calculated beforehand in the DFT code, with the same PAW files. A threshold shift is the vacuum step of a blank, which is the same stack with a layer of HfO₂, less this stack's.", "check_against_measurements": "This method missed its check: for six elements, differences between mean shifts were 0.32 V off, where 0.25 was allowed and predicting no change gives 0.44. That supports a large change's direction, and not its size. The other quantities are unchecked. No measured shift was compared for Bi. Measured with Ti alone, in other stacks: about +0.25 V for 1 nm of its oxide (Maeng et al., Applied Physics Letters 96, 082905, 2010).", "limits": "There is no silicon channel, gate metal or fixed charge, and the layer was put at the interface by hand. The potentials have no explicit long-range electrostatics. PET-MAD's energies favour large dipoles more than r²SCAN's do, so it probably exaggerates differences between layers. The slab's free faces can set its gap. The melt's height is fixed by an assumed volume for each oxide, which the added thickness mostly repeats.", "note": "This is one small glass. Its step scatters from glass to glass by 0.6 to 1.2 V, depending on the layer, so only the mean of many is a prediction. A state's shares are as the DFT code divides it among the atoms, and another division would give other shares.", "zero_of_the_shifts": "The blank only adds HfO₂ to HfO₂, which should shift nothing, yet its vacuum step lies 0.26 ± 0.05 V from that of the stack with no layer, for an unknown cause. So the zero of these shifts is unsure by about that much, and those from the blank were mostly more negative than the measured ones.", "threshold_shift_of_all_cells_V": {"mean": -0.28, "standard_error": 0.057, "cells": 126, "mean_from_the_stack_with_no_layer": -0.018}, "r2SCAN": {"vacuum_step_hafnia_less_silica_eV": -1.442, "slab_gap_eV": 2.887, "highest_filled_state_shares": {"O": 0.94, "Si": 0.0, "Hf": 0.04, "Ti": 0.02, "Bi": 0.0}, "lowest_empty_state_shares": {"O": 0.2, "Si": 0.01, "Hf": 0.01, "Ti": 0.77, "Bi": 0.0}, "threshold_shift_V": 0.152, "largest_force_left_eV_per_angstrom": 0.107, "dopants": {"Bi": {"effective_coordination_number": 3.36, "oxygen_bond_angstrom": 2.176, "share_of_its_oxygens_on_Si": 0.86, "share_of_its_oxygens_on_Hf": 0.0}, "Ti": {"effective_coordination_number": 4.84, "oxygen_bond_angstrom": 1.909, "share_of_its_oxygens_on_Si": 0.26, "share_of_its_oxygens_on_Hf": 0.7}}, "Si_O_Si_bridges": 42, "oxygens_on_one_Si": 12, "O_O_bonds": 0}, "structure_from_the_learned_potentials": {"cell_angstrom": [10.5, 10.5, 29.0], "elements": "O Si O Si O O O Si Si Si Si O O O O O O O Si O O O O O O O O Si Si O O O Si Si Si Si O O O O O Si O Si Si O O Si O O O Si Si Si O O Si O O O O O O O O O O Si Si O O Si O O O Hf Hf O O O O Hf Hf O O Hf O O O Hf Hf O Hf O O O O O O Hf Hf Hf O Hf Hf O O O O O O O O O Hf Hf Hf O O O O Hf Hf O O O Hf O O Hf O Hf Hf O Hf O O O O Hf O O O O Ti O O Ti Bi O O O Ti O O Ti O O Ti O O O O O Bi Ti O", "tags": "00011100100010000111001100100010110000110000111000011111110011111011111012211122112222122111112111222211121111111112222122222211112121212212222211111111111111111111111", "positions_angstrom": [[5.39, 8.342, 5.738], [2.246, 3.444, 5.821], [2.34, 6.485, 7.806], [1.826, 8.755, 11.648], [9.113, 5.489, 10.521], [6.349, 9.488, 14.68], [1.194, 2.421, 5.104], [0.856, 8.887, 6.32], [7.797, 4.677, 10.022], [4.861, 2.137, 6.436], [2.404, 6.354, 6.176], [0.125, 1.775, 7.429], [9.388, 9.624, 10.543], [1.341, 10.381, 5.882], [5.27, 7.155, 8.053], [6.27, 3.005, 6.448], [5.158, 4.375, 8.296], [3.23, 3.699, 9.838], [2.069, 1.05, 10.847], [4.193, 2.647, 14.821], [3.773, 2.955, 5.529], [7.704, 4.504, 8.332], [8.65, 8.373, 14.87], [3.719, 4.412, 12.336], [3.962, 6.274, 5.808], [1.108, 8.76, 7.917], [2.153, 8.118, 10.19], [6.443, 4.4, 7.301], [5.823, 9.786, 6.351], [7.312, 9.922, 5.762], [7.221, 0.475, 9.913], [1.628, 7.661, 5.581], [7.077, 8.024, 14.824], [6.285, 1.193, 11.001], [0.986, 2.712, 8.409], [5.941, 8.342, 8.909], [6.418, 5.698, 6.309], [5.719, 9.681, 7.98], [3.373, 0.218, 10.361], [0.643, 8.104, 12.515], [4.353, 1.982, 7.987], [0.433, 1.247, 5.925], [5.031, 0.62, 5.878], [8.786, 10.09, 6.315], [6.762, 0.339, 15.497], [5.006, 8.496, 10.222], [5.434, 0.045, 11.775], [1.553, 7.498, 8.819], [9.752, 8.802, 6.052], [9.444, 0.815, 5.463], [1.853, 4.984, 5.486], [2.595, 3.852, 11.319], [0.129, 5.171, 10.06], [4.31, 9.614, 11.143], [1.236, 10.354, 11.629], [2.264, 2.322, 11.842], [8.112, 2.936, 12.345], [5.448, 2.404, 10.294], [0.121, 3.906, 9.056], [8.699, 10.322, 7.93], [7.505, 8.358, 9.277], [6.552, 5.374, 10.888], [7.463, 1.548, 14.688], [0.372, 6.566, 9.321], [1.384, 1.64, 9.542], [2.088, 3.343, 7.42], [1.271, 4.804, 11.186], [8.269, 9.832, 9.417], [4.559, 3.109, 9.127], [8.163, 3.25, 10.731], [7.064, 1.724, 12.285], [5.295, 6.881, 6.451], [6.539, 7.234, 16.163], [7.802, 0.54, 23.892], [7.474, 9.29, 22.079], [9.934, 5.801, 19.644], [2.046, 0.44, 18.622], [8.851, 8.619, 17.865], [10.243, 0.545, 23.841], [4.945, 9.296, 21.882], [7.956, 0.048, 16.604], [1.431, 6.171, 16.114], [1.112, 4.04, 22.368], [2.551, 4.039, 23.894], [4.992, 7.545, 23.841], [8.948, 5.79, 23.468], [6.067, 4.133, 20.234], [7.802, 4.04, 23.896], [2.225, 2.29, 22.08], [4.621, 2.162, 19.876], [4.96, 5.865, 16.464], [8.432, 2.399, 18.167], [2.124, 3.791, 18.304], [3.524, 0.479, 20.056], [2.552, 0.539, 23.894], [0.83, 4.104, 20.018], [5.632, 5.951, 18.41], [6.069, 0.539, 20.242], [7.474, 2.291, 22.08], [3.696, 5.789, 23.469], [3.697, 9.288, 23.467], [6.362, 4.042, 22.369], [0.677, 6.633, 18.125], [7.248, 4.045, 18.57], [7.292, 7.497, 18.568], [2.224, 9.29, 22.079], [3.592, 3.874, 19.994], [0.976, 7.731, 20.24], [6.178, 4.042, 16.623], [5.936, 2.304, 18.386], [8.343, 5.742, 18.204], [3.693, 7.418, 20.181], [6.83, 7.11, 13.45], [0.819, 0.437, 20.239], [9.888, 2.305, 19.702], [1.111, 0.54, 22.368], [8.948, 2.291, 23.469], [10.243, 4.045, 23.838], [10.197, 2.297, 21.884], [6.194, 7.648, 20.279], [7.803, 7.54, 23.893], [1.112, 7.54, 22.366], [8.947, 9.29, 23.468], [2.552, 7.539, 23.892], [10.196, 9.299, 21.882], [10.196, 5.799, 21.882], [4.738, 9.205, 19.808], [8.823, 4.055, 19.986], [8.833, 7.499, 20.044], [9.96, 9.214, 19.636], [2.224, 5.789, 22.079], [7.194, 0.628, 18.422], [6.362, 7.54, 22.368], [0.893, 4.434, 16.932], [6.361, 0.54, 22.367], [0.464, 7.88, 15.747], [7.475, 5.789, 22.082], [10.243, 7.545, 23.838], [8.784, 0.403, 19.687], [3.697, 2.289, 23.47], [4.947, 2.296, 21.885], [4.992, 4.044, 23.84], [4.993, 0.542, 23.84], [4.946, 5.799, 21.884], [9.839, 9.144, 16.258], [3.642, 4.26, 16.689], [2.011, 5.08, 14.492], [6.256, 5.532, 12.76], [9.407, 2.06, 15.218], [2.923, 5.71, 18.793], [7.432, 4.247, 13.128], [0.544, 9.726, 17.915], [3.55, 4.25, 14.199], [5.005, 5.42, 14.366], [9.473, 2.482, 13.084], [2.264, 7.455, 18.862], [3.103, 9.11, 18.43], [3.221, 6.911, 16.556], [4.842, 2.694, 16.544], [3.372, 2.052, 17.986], [3.337, 8.897, 12.249], [6.164, 9.282, 18.337], [0.826, 2.11, 18.304], [5.531, 0.891, 16.384], [9.653, 9.604, 12.682], [4.461, 5.611, 19.945], [10.244, 0.107, 15.058]]}, "structure_after_r2SCAN": {"cell_angstrom": [10.5, 10.5, 29.0], "elements": "O Si O Si O O O Si Si Si Si O O O O O O O Si O O O O O O O O Si Si O O O Si Si Si Si O O O O O Si O Si Si O O Si O O O Si Si Si O O Si O O O O O O O O O O Si Si O O Si O O O Hf Hf O O O O Hf Hf O O Hf O O O Hf Hf O Hf O O O O O O Hf Hf Hf O Hf Hf O O O O O O O O O Hf Hf Hf O O O O Hf Hf O O O Hf O O Hf O Hf Hf O Hf O O O O Hf O O O O Ti O O Ti Bi O O O Ti O O Ti O O Ti O O O O O Bi Ti O", "tags": "00011100100010000111001100100010110000110000111000011111110011111011111012211122112222122111112111222211121111111112222122222211112121212212222211111111111111111111111", "positions_angstrom": [[5.39, 8.342, 5.738], [2.246, 3.444, 5.821], [2.34, 6.485, 7.806], [1.916, 8.718, 11.591], [9.163, 5.431, 10.565], [6.973, 9.514, 14.34], [1.194, 2.421, 5.104], [0.856, 8.887, 6.32], [7.888, 4.608, 9.976], [4.861, 2.137, 6.436], [2.404, 6.354, 6.176], [0.125, 1.775, 7.429], [9.484, 9.513, 10.426], [1.341, 10.381, 5.882], [5.27, 7.155, 8.053], [6.27, 3.005, 6.448], [5.158, 4.375, 8.296], [3.242, 3.618, 9.814], [2.103, 1.024, 10.81], [4.63, 2.522, 14.552], [3.773, 2.955, 5.529], [7.704, 4.504, 8.332], [9.15, 8.219, 14.678], [3.848, 4.317, 12.224], [3.962, 6.274, 5.808], [1.108, 8.76, 7.917], [2.27, 8.096, 10.134], [6.443, 4.4, 7.301], [5.823, 9.786, 6.351], [7.312, 9.922, 5.762], [7.23, 0.34, 9.961], [1.628, 7.661, 5.581], [7.562, 7.992, 14.584], [6.359, 1.187, 11.002], [0.986, 2.712, 8.409], [5.941, 8.342, 8.909], [6.418, 5.698, 6.309], [5.719, 9.681, 7.98], [3.422, 0.218, 10.316], [0.727, 8.023, 12.396], [4.353, 1.982, 7.987], [0.433, 1.247, 5.925], [5.031, 0.62, 5.878], [8.786, 10.09, 6.315], [7.384, 0.334, 15.211], [5.102, 8.54, 10.271], [5.419, 0.151, 11.831], [1.553, 7.498, 8.819], [9.752, 8.802, 6.052], [9.444, 0.815, 5.463], [1.853, 4.984, 5.486], [2.64, 3.794, 11.304], [0.181, 5.154, 10.083], [4.367, 9.664, 11.155], [1.293, 10.304, 11.561], [2.299, 2.272, 11.84], [8.374, 2.845, 12.183], [5.553, 2.405, 10.263], [0.121, 3.906, 9.056], [8.699, 10.322, 7.93], [7.52, 8.295, 9.204], [6.633, 5.269, 10.832], [8.091, 1.609, 14.52], [0.392, 6.567, 9.37], [1.389, 1.634, 9.533], [2.088, 3.343, 7.42], [1.333, 4.768, 11.186], [8.3, 9.751, 9.39], [4.603, 3.09, 9.131], [8.28, 3.144, 10.569], [7.248, 1.693, 12.234], [5.295, 6.881, 6.451], [6.949, 7.222, 15.889], [8.367, 0.466, 23.549], [8.039, 9.216, 21.736], [10.476, 5.698, 19.299], [2.605, 0.366, 18.284], [9.421, 8.535, 17.573], [10.808, 0.471, 23.498], [5.51, 9.223, 21.539], [8.541, -0.072, 16.303], [1.847, 6.158, 15.848], [1.676, 3.966, 22.024], [3.116, 3.965, 23.551], [5.557, 7.471, 23.498], [9.512, 5.716, 23.124], [6.617, 4.079, 19.889], [8.367, 3.966, 23.553], [2.789, 2.216, 21.736], [5.174, 2.084, 19.548], [5.409, 5.82, 16.198], [8.992, 2.33, 17.8], [2.646, 3.72, 17.989], [4.078, 0.408, 19.718], [3.117, 0.465, 23.55], [1.377, 4.027, 19.708], [6.169, 5.888, 18.098], [6.626, 0.462, 19.895], [8.039, 2.218, 21.737], [4.261, 5.716, 23.125], [4.262, 9.215, 23.124], [6.926, 3.968, 22.026], [1.206, 6.66, 17.819], [7.793, 3.969, 18.218], [7.851, 7.424, 18.247], [2.789, 9.216, 21.736], [4.137, 3.785, 19.665], [1.575, 7.703, 19.91], [6.628, 3.999, 16.305], [6.498, 2.247, 18.071], [8.884, 5.666, 17.853], [4.273, 7.344, 19.833], [7.272, 7.114, 13.218], [1.384, 0.358, 19.892], [10.437, 2.214, 19.359], [1.676, 0.466, 22.025], [9.513, 2.217, 23.126], [10.808, 3.972, 23.495], [10.762, 2.223, 21.54], [6.762, 7.578, 19.944], [8.367, 7.466, 23.55], [1.677, 7.466, 22.022], [9.512, 9.216, 23.125], [3.116, 7.465, 23.548], [10.761, 9.226, 21.539], [10.76, 5.725, 21.539], [5.304, 9.136, 19.472], [9.361, 3.966, 19.634], [9.41, 7.398, 19.721], [10.538, 9.117, 19.307], [2.789, 5.715, 21.736], [7.752, 0.567, 18.094], [6.926, 7.466, 22.024], [1.311, 4.428, 16.769], [6.926, 0.466, 22.024], [1.01, 7.894, 15.414], [8.039, 5.716, 21.738], [10.808, 7.471, 23.495], [9.354, 0.329, 19.334], [4.262, 2.215, 23.126], [5.511, 2.222, 21.542], [5.557, 3.97, 23.497], [5.558, 0.468, 23.496], [5.51, 5.725, 21.541], [10.381, 9.132, 15.99], [4.098, 4.193, 16.328], [2.308, 4.899, 14.329], [6.661, 5.497, 12.671], [10.095, 2.066, 14.823], [3.476, 5.624, 18.47], [7.826, 4.188, 13.011], [1.077, 9.71, 17.552], [3.896, 4.147, 14.058], [5.362, 5.378, 14.115], [9.84, 2.401, 12.702], [2.852, 7.387, 18.515], [3.67, 9.048, 18.087], [3.66, 6.855, 16.278], [5.34, 2.604, 16.238], [3.933, 1.974, 17.631], [3.4, 8.906, 12.233], [6.719, 9.212, 18.008], [1.387, 2.033, 17.974], [6.141, 0.844, 16.095], [9.754, 9.524, 12.558], [5.022, 5.522, 19.63], [10.722, 0.053, 14.695]]}, "run_times": ["melt and quench of 2 cells with the learned potential PET-MAD, 64 runs (167 atoms): 2,158 to 6,281 s each on 4 vCPUs (AMD EPYC, Intel Xeon).", "r²SCAN relaxation, 128 runs (167 atoms): 103 to 1,185 s each on 16 vCPUs (AMD EPYC, Intel Xeon).", "HSE06 single point, 4 runs (167 atoms): 488 to 725 s each on 16 vCPUs (AMD EPYC, Intel Xeon)."]}